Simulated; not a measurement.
{"formula": "BiGa2S4", "space_group": "P4/nnc", "property": "dielectric response", "method": {"name": "r²SCAN perturbation theory, at 0 K", "program": "dft", "known_error": "In our tests of r²SCAN on salts of Pb or Bi, without spin–orbit coupling, the static permittivity was typically 17% from the measured one and up to 68% (12 crystals), and no electronic permittivity under 10 was compared with a measurement."}, "notes": ["The indices and the reflectance, at normal incidence, hold well below the gap and above the vibrations, and the polarisability is by Clausius and Mossotti's relation. A single permittivity is a mean over directions, and the single index and the reflectance follow from the mean electronic permittivity. The principal indices are listed lowest first, and the birefringence is their spread.", "Tensors have x along a and y in the plane of a and b, and a Born tensor is that of the atom at its site's listed position, with a row for each direction of the field. An element's sites are numbered in the structure's order.", "The listed frequencies are harmonic, at Γ and transverse, with each degenerate set given once. Stability away from Γ wasn't calculated.", "The remaining notes are on the crystal's structure and ground state.", "Without spin–orbit coupling, the gap in r²SCAN of a compound of Pb, Bi or Po can be far wider than the real one, as it is in PbTe and Bi₂Te₃.", "With spin–orbit coupling a gap in r²SCAN is usually too narrow, so it needn't be nearer the real one than the gap without."], "caution": "Some of these results are doubtful; see the notes after them.", "structure": {"origin_choice": 2, "cell": {"a": 7.594, "c": 12.113}, "sites": [["Bi", "4e", 0.25, 0.25, 0.1201], ["Ga", "4c", 0.25, 0.75, 0.75], ["Ga", "4d", 0.25, 0.75, 0], ["S", "16k", 0.0891, 0.5903, 0.6252]], "relaxed_in": "r²SCAN", "starting_structure": "a calculated one from the Materials Project"}, "values": {"static_permittivity": 14.6, "electronic_permittivity": 6.34, "ionic_permittivity": 8.23, "refractive_index": 2.52, "principal_refractive_indices": [2.495, 2.53, 2.53], "birefringence": 0.035, "reflectance_below_the_gap": 0.186, "electronic_polarisability_Å3_per_formula_unit": 26.7, "static_permittivity_tensor": [[17.3, 0, 0], [0, 17.3, 0], [0, 0, 9.07]], "electronic_permittivity_tensor": [[6.4, 0, 0], [0, 6.4, 0], [0, 0, 6.22]], "born_charges_e": [{"site": "Bi", "mean": 3.35, "tensor": [[4.55, 0.93, 0], [-0.93, 4.55, 0], [0, 0, 0.94]]}, {"site": "Ga1", "mean": 2.52, "tensor": [[3.13, 0, 0], [0, 1.13, 0], [0, 0, 3.3]]}, {"site": "Ga2", "mean": 2.68, "tensor": [[2.19, -1.0, 0], [1.0, 2.19, 0], [0, 0, 3.65]]}, {"site": "S", "mean": -2.14, "tensor": [[-3.38, -0.35, 0], [0.01, -1.05, -0.05], [0.18, -0.06, -1.97]]}], "infrared_active_frequencies_cm-1": [51, 58, 67, 90, 100, 109, 179, 192, 195, 240, 292, 297, 298, 326, 333, 396], "permittivity_that_each_adds": [0.11, 0.75, 0.05, 2.32, 0.36, 0.76, 1.85, 0.22, 0.01, 0.01, 0.0, 0.01, 0.87, 0.82, 0.08, 0.0], "other_optical_frequencies_cm-1": [35, 48, 57, 64, 75, 84, 102, 113, 116, 117, 138, 142, 152, 155, 181, 185, 190, 194, 196, 198, 204, 212, 220, 232, 295, 298, 303, 304, 309, 315, 319, 323, 328, 335, 346, 352, 353, 373, 375, 383, 384, 400], "highest_polar_longitudinal_frequency_cm-1": 396}, "ground_state": {"method": "r²SCAN", "program": "dft", "energy_above_hull_meV_per_atom": 0, "magnetic_order": "none"}, "notes_on_the_results": {"notes": ["The k-mesh may be coarse for the vibrations. It wasn't refined further, since a small error in their forces would change the static permittivity by under 4%.", "Of the 8.23 that the ions add to the mean permittivity, 2.32 comes from the vibration at 90 cm⁻¹ (kinetic energy 42% Ga, 35% Bi and 24% S), 1.85 from that at 179 cm⁻¹ (77% S and 21% Ga) and 0.87 from that at 298 cm⁻¹ (55% S and 45% Ga). The lowest vibration that adds 0.1 or more is at 51 cm⁻¹ (65% Bi, 18% S and 17% Ga), and adds 0.11. The polar vibrations' mean frequency, weighted by what each adds and taken over inverse squares, is 105 cm⁻¹.", "The lowest optical vibration's kinetic energy is 69% Bi, 16% S and 15% Ga, and the highest one's 73% S and 27% Ga.", "The structure's symmetry forbids piezoelectricity."]}, "run_times": {"this_property": ["r²SCAN DFPT Γ-point phonons, permittivity and Born charges with their ground state (28 atoms, 18 k-points, further k-points of its own for the field's response): 98 s on 16 vCPUs (AMD EPYC)."]}}